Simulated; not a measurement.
{"formula": "Ba3ScBi3", "space_group": "Cmce", "property": "orbital make-up of the electronic states", "method": {"name": "r²SCAN+rVV10, with Löwdin's projections of the states", "program": "our DFT code", "known_error": "In our tests on 61 crystals, our DFT code and VASP agreed within 0.05 eV on a centre and 1 point on a share nine times in ten, but another choice of orbitals often changes a share by 10 to 60% of itself, and typically moves a centre by 0.1 eV, or by 0.3 for an early metal's d and 0.7 for a metal's p."}, "notes": ["Our DFT code projects the states on free atoms' orbitals, made orthogonal by Löwdin's method, and our own script averages over energy, so counts and shares are approximate.", "A shell's centre is the mean energy of the middle 80% of its filled states, over all its element's atoms, and its marks are the means around their 10% and 90% points. Its count includes its share of the bonds, so a formally empty shell has one too.", "Energies are from the valence-band top, and states are counted down to −17 eV. A shell may have gaps between its marks, so its centre is a mean and needn't be a level. Weight in a distant band can pull a mark far out, and the centre too.", "The shares of the highest filled and the lowest empty state are means over any states that are degenerate with them. Those within 0.3 eV can differ, since a flatter band nearby can outweigh that state.", "The rest of the states lies in shells that aren't named, such as most elements' outer s, or in no orbital, as between the atoms. Most metals' empty p shells aren't projected on, so their neighbours' counts and shares take in part of that weight.", "The empty d shell of Ba is projected on for the shares, and not for the counts.", "The d shells of Ba and Sc are wide enough to take in part of the neighbours' states, so their weight in the filled states can be too high.", "These states are calculated without spin–orbit coupling, which would split Ba 5p and Bi 6p, and could mix or swap the make-up of the band edges.", "The remaining notes are on the crystal's structure and ground state.", "The ground state's band edges weren't searched for again with spin–orbit coupling, so its gap with that may be too wide. The ground state's two gaps alone don't show whether spin–orbit coupling has inverted the bands.", "Without spin–orbit coupling, the gap in r²SCAN+rVV10 of a compound of Pb, Bi or Po can be far wider than the real one, as it is in PbTe and Bi₂Te₃.", "With spin–orbit coupling a gap in r²SCAN+rVV10 is usually too narrow, unless the bands are inverted, so it needn't be nearer the real one than the gap without."], "structure": {"cell": {"a": 21.758, "b": 7.482, "c": 14.494}, "sites": [["Ba", "8f", 0, 0.1761, 0.1554], ["Ba", "16g", 0.177, 0.186, 0.8675], ["Sc", "8d", 0.4152, 0, 0], ["Bi", "8f", 0, 0.2226, 0.3973], ["Bi", "16g", 0.1604, 0.2053, 0.6221]], "relaxed_in": "r²SCAN+rVV10", "starting_structure": "a calculated one from the Alexandria database"}, "values": {"filled_shells": {"Ba 5p": {"electrons_per_atom": 6.0, "centre_eV": -13.63, "lower_mark_eV": -13.8, "upper_mark_eV": -13.5}, "Sc 3d": {"electrons_per_atom": 1.8, "centre_eV": -1.19, "lower_mark_eV": null, "upper_mark_eV": -0.6}, "Bi 6s": {"electrons_per_atom": 1.8, "centre_eV": -9.7, "lower_mark_eV": -10.2, "upper_mark_eV": -9.5}, "Bi 6p": {"electrons_per_atom": 4.7, "centre_eV": -1.15, "lower_mark_eV": -2.2, "upper_mark_eV": -0.4}}, "shares_within_0.3_eV_of_the_valence_band_top_percent": {"Bi 6p": 76, "Ba 5d": 15, "Sc 3d": 5, "the rest": 4}, "shares_within_0.3_eV_of_the_conduction_band_bottom_percent": {"Sc 3d": 59, "Ba 5d": 30, "Bi 6p": 3, "the rest": 7}, "shares_of_the_highest_filled_state_percent": {"Bi 6p": 88, "Ba 5d": 8, "the rest": 4}, "shares_of_the_lowest_empty_state_percent": {"Sc 3d": 48, "Ba 5d": 43, "Bi 6p": 2, "the rest": 6}}, "ground_state": {"method": "r²SCAN+rVV10", "program": "our DFT code", "energy_above_hull_meV_per_atom": 8, "magnetic_order": "none"}, "notes_on_the_results": {"notes": ["Part of Sc 3d lies far down, among the s bands, which pull its lower mark down to −4.9 eV, so that isn't given as a value.", "The highest energy at which Ba 5p holds most of the states is −13.51 eV, and the next band begins 3.15 eV above that.", "The remaining notes are on the crystal's structure and ground state.", "The crystal lies 8 meV per atom above another structure of this formula, one built by analogy with a form of Ba₃ScSb₃, in space group P2_1/c."]}, "run_times": {"this_property": ["Our DFT code, r²SCAN+rVV10 single point with density of states, 2 runs (28 atoms, 48 k-points, 256-point k-mesh for the density of states): 3.7 to 7.1 min each on 16 vCPUs.", "Of these, the runs added for the analysis of the shells (methods run: r²SCAN+rVV10) used 59 vCPU-minutes.", "Of these, the runs added for the analysis of the band edges (methods run: r²SCAN+rVV10) used 1.9 vCPU-hours.", "A calculation may also rest on runs that weren't added for it."]}}